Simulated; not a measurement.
{"formula": "Pd2GaBi", "space_group": "Pmmn", "property": "band gap", "method": {"name": "HSE06, without phonons or spin–orbit coupling, but for the values that name the coupling", "program": "dft", "known_error": "In our tests HSE06 closed several narrow gaps, of up to 0.3 eV, and an optical one of 0.75 eV. A zero can also be false where the real crystal has a lower symmetry."}, "values": {"band_gap_eV": 0.0, "band_gap_with_spin_orbit_eV": 0.0}, "structure": {"origin_choice": 2, "cell": {"a": 4.095, "b": 5.777, "c": 6.518}, "sites": [["Pd", "4e", 0.25, 0.5046, 0.1961], ["Ga", "2a", 0.25, 0.25, 0.8831], ["Bi", "2b", 0.25, 0.75, 0.5917]], "relaxed_in": "r²SCAN", "starting_structure": "a calculated one from the Alexandria database"}, "ground_state": {"method": "r²SCAN", "program": "dft", "energy_above_hull_meV_per_atom": 69, "band_gap_eV": 0.0, "band_gap_with_spin_orbit_eV": 0.0, "magnetic_order": "none"}, "notes_on_the_results": {"notes": ["When HSE06 is made self-consistent with spin–orbit coupling, there is still no gap."]}, "run_times": {"this_property": ["HSE06 single point with band energies (8 atoms, 108 k-points, bands at 8 k-points): 24 s on 16 vCPUs (AMD EPYC).", "r²SCAN+SOC single point with band energies (8 atoms, 200 k-points, with a search for the band edges over many further k-points): 16 s on 16 vCPUs (AMD EPYC).", "HSE06+SOC single point with band energies (8 atoms, 108 k-points, bands at 4 k-points): 76 s on 32 vCPUs (AMD EPYC).", "Together these used 51 vCPU-minutes."]}}